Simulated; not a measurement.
{"formula": "BiInSe2", "space_group": "R3m", "property": "band gap", "method": {"name": "HSE06, without phonons or spin–orbit coupling, but for the values that name the coupling", "program": "dft", "known_error": "In our tests on 56 compounds of Tl, Pb or Bi, HSE06 without spin–orbit coupling missed the measured gap by 0.5 eV on average, and was usually too wide."}, "notes": ["HSE06's band edges were sought on its k-mesh, at points where the ground state's bands lie at or near their edges, and where its own levels pointed to a narrower gap. So a place that symmetry doesn't fix is usually taken from those bands, and is only rough.", "The change that spin–orbit coupling makes to the gap is from HSE06 made self-consistent with it.", "The gap with the coupling is the one to compare with measurement.", "In our tests on 16 gaps under 4 eV, HSE06 with the coupling was 0.2 eV narrower than measured on average, and it can be 1 eV narrower in an ionic crystal.", "Coordinates of k are in the reciprocal axes of the conventional cell.", "The remaining notes are on the crystal's structure and ground state.", "The ground state's two gaps alone don't show whether spin–orbit coupling has inverted the bands."], "caution": "Some of these results are doubtful; see the notes after them.", "structure": {"cell": {"a": 4.157, "c": 23.44}, "sites": [["Bi", "3a", 0, 0, 0], ["In", "3a", 0, 0, 0.1759], ["Se", "3a", 0, 0, 0.4023], ["Se", "3a", 0, 0, 0.5879]], "relaxed_in": "r²SCAN+rVV10", "starting_structure": "a calculated one from the Alexandria database"}, "values": {"band_gap_eV": 0.61, "gap_type": "direct", "valence_top_at": "near k = (0.02, 0.02, 0)", "conduction_bottom_at": "near k = (0.02, 0.02, 0)", "least_direct_gap_eV": 0.61, "band_gap_with_spin_orbit_eV": 0.2, "least_direct_gap_with_spin_orbit_eV": 0.2}, "ground_state": {"method": "r²SCAN+rVV10", "program": "dft", "energy_above_hull_meV_per_atom": 115, "band_gap_eV": 0.53, "band_gap_with_spin_orbit_eV": 0.21, "magnetic_order": "none"}, "notes_on_the_results": {"notes": ["In so narrow a gap the coupling may have inverted the bands, which this calculation doesn't check.", "The remaining notes are on the crystal's structure and ground state.", "Another structure of this formula, one built by analogy with a form of TlBiSe₂, in space group R-3m, lies 26 meV per atom below the crystal."]}, "run_times": {"this_property": ["HSE06 single point with band energies (4 atoms, 196 k-points, bands at 8 k-points): 30 s on 16 vCPUs (AMD EPYC).", "HSE06+SOC single point with band energies, 4 runs (4 atoms, 196 k-points): from 2.7 min (bands at 2 k-points) to 4.2 min (bands at 15 k-points) on 16 vCPUs (AMD EPYC), summing to 15 min.", "Together these used 4.0 vCPU-hours."]}}